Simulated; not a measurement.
{"formula": "Rb3CrNp2S6", "space_group": "C2/m", "property": "relaxed structure and formation energy", "method": {"name": "r²SCAN+rVV10", "program": "dft", "known_error": "On compounds of Pa to Cm in our tests, with or without rVV10, it missed over 50 measured formation enthalpies by 0.07 to 0.08 eV per atom and 147 volumes by 2.2% on average."}, "notes": ["A learned potential took the relaxation's first steps, and DFT finished it. No distortion of lower symmetry was looked for, except any that an order of spins or orbitals brings, so the crystal may be unstable against one.", "The values with spin–orbit coupling rest on a further run, with no atom moved and the spins started along c. All the others leave it out. With Pa to Cm we haven't tested the coupling's effect on the formation energy against measurement, and it can differ much between functionals and between programs.", "The hull is built from a list of measured and predicted phases of these elements, in the same method. Most of those were relaxed by a learned potential and then loosely by DFT, which in a few left the potential's cell as it was.", "In our tests the cohesive energies of 22 transition metals missed by 0.4 eV per atom on average, and a compound carries its elements' errors in proportion.", "In our tests the cohesive energies of Th to Cm missed by up to 1 eV per atom.", "A label such as Rb1 counts that element's sites, in the structure's order.", "The formation energy is relative to bcc Rb, antiferromagnetic bcc Cr, α-Np and orthorhombic S₈.", "Our list of phases has no other structure of this formula, so none was compared.", "A partly filled 5f shell has several states in r²SCAN, and a calculation can end in one that is up to 0.1 eV per atom above the lowest, with another gap and another ranking of the magnetic orders.", "The moments on neptunium are the spins alone, without the orbital moment, which opposes the spin and is usually as large or larger. The real moments on neptunium, and their order, may be quite different, or they may vanish.", "Neptunium has no stable isotope, so this crystal is radioactive.", "Its two gaps alone don't show whether spin–orbit coupling has inverted the bands.", "With spin–orbit coupling a gap in r²SCAN+rVV10 is usually too narrow, unless the bands are inverted, so it needn't be nearer the real one than the gap without.", "r²SCAN+rVV10 can choose the wrong magnetic order, or give one to a crystal that really has none."], "values": {"formation_energy_eV_per_atom": -1.639, "energy_above_hull_meV_per_atom": 57, "cohesive_energy_eV_per_atom": 4.52, "band_gap_eV": 0.34, "gap_is_direct": false, "least_direct_gap_eV": 0.42, "density_g_per_cm3": 5.13, "volume_Å3_per_atom": 26.29, "magnetic_order": "antiferromagnetic", "kind_of_order_is_decided_in_this_method": true, "net_moment_μB_per_formula_unit": 0.0, "formation_energy_with_spin_orbit_eV_per_atom": -1.61, "band_gap_with_spin_orbit_eV": 0.18, "dimensions_of_bonding": 3, "is_polar": false, "nearest_neighbours_Å": {"Cr–S": 2.54, "Np–S": 2.78, "Rb–S": 3.24}, "neighbours": {"Rb1": "6 S (4 at 3.24 and 2 at 3.46 Å)", "Rb2": "6 S (2 at 3.25, 2 at 3.27 and 2 at 3.41 Å)", "Cr": "6 S (2 at 2.54 and 4 at 2.56 Å) [CrS₆ octahedron]", "Np": "6 S (2 at 2.78, 2 at 2.80 and 2 at 2.83 Å) [NpS₆ octahedron, angles 78 to 97°]", "S1": "1 Cr at 2.54 Å, 2 Np at 2.83 Å and 3 Rb (2 at 3.27 and 1 at 3.46 Å)", "S2": "1 Cr at 2.56 Å, 2 Np at 2.78 and 2.80 Å and 3 Rb (1 at 3.24, 1 at 3.25 and 1 at 3.41 Å)"}, "shortest_distances_of_other_pairs_Å": {"Rb–Rb": 3.93, "Cr–Np": 3.94, "Np–Np": 3.99}, "lowest_mixture_of_other_formulas": [{"formula": "RbNpS2", "space_group": "R-3m", "share_of_atoms": 0.667, "formation_energy_eV_per_atom": -1.922, "structure_is_from": "Alexandria"}, {"formula": "RbCrS2", "space_group": "R-3m", "share_of_atoms": 0.333, "formation_energy_eV_per_atom": -1.242, "structure_is_by_analogy": true}], "energy_above_that_mixture_meV_per_atom": 57}, "structure": {"cell": {"a": 6.988, "b": 11.916, "c": 7.91, "beta": 106.65}, "sites": [["Rb", "2a", 0, 0, 0], ["Rb", "4g", 0, 0.3295, 0], ["Cr", "2d", 0, 0.5, 0.5], ["Np", "4h", 0, 0.1691, 0.5], ["S", "4i", 0.2598, 0, 0.6878], ["S", "8j", 0.2174, 0.3471, 0.6886]], "relaxed_in": "r²SCAN+rVV10", "before_relaxation": {"source": "a calculated one from the Alexandria database", "space_group": "C2/m", "cell": {"a": 6.92, "b": 11.983, "c": 7.981, "beta": 106.8}, "sites": [["Rb", "2a", 0, 0, 0], ["Rb", "4g", 0, 0.3335, 0], ["Cr", "2d", 0, 0.5, 0.5], ["Np", "4h", 0, 0.1667, 0.5], ["S", "4i", 0.2403, 0, 0.6858], ["S", "8j", 0.2225, 0.3393, 0.6855]]}}, "notes_on_the_results": {"notes": ["Through its 6 S, Cr shares edges with 6 Np. Through its 6 S, Np shares edges with 3 Cr and 3 Np. That count leaves out Rb.", "Its gap is called direct or indirect in the zone of the magnetic cell, which is twice as large as the crystal's primitive cell and folds its bands. r²SCAN puts the filled 5f levels of neptunium too high and the empty ones too low, so the real gap may be much wider than r²SCAN's."]}, "run_times": {"relaxation_and_ground_state": ["The learned potential PET-OMat, first guess at the structure, which DFT may not use (12 atoms): 6 s on 4 vCPUs (AMD EPYC).", "r²SCAN+rVV10 single point (12 atoms, 30 k-points, spin-polarised): 3.7 min on 4 vCPUs (Intel Xeon).", "r²SCAN+rVV10 single point, 19 runs (spin-polarised): from 40 s (24 atoms, 60 k-points, light settings) to 25 min (24 atoms, 72 k-points, light settings) on 16 vCPUs, summing to 91 min.", "r²SCAN+rVV10 single point, 3 runs (24 atoms, spin-polarised): from 7.1 min (72 k-points) to 15 min (168 k-points) on 32 vCPUs (Intel Xeon), summing to 31 min.", "r²SCAN+rVV10 relaxation, with its SCF unconverged (12 atoms, 160 k-points, spin-polarised): 5.7 min on 16 vCPUs (Intel Xeon).", "r²SCAN+rVV10 relaxation, 3 runs (spin-polarised): from 10 min (12 atoms, 160 k-points, 9 steps) to 40 min (24 atoms, 72 k-points, 9 steps) on 32 vCPUs (Intel Xeon), summing to 75 min.", "r²SCAN+rVV10 relaxation, 3 runs (spin-polarised): from 11 min (24 atoms, 75 k-points, 8 steps) to 18 min (24 atoms, 72 k-points, 7 steps) on 16 vCPUs (Intel Xeon), summing to 47 min.", "r²SCAN+rVV10 single point with band energies, 4 runs (24 atoms, spin-polarised): from 2.9 min (32 k-points, bands at 12 k-points) to 4.3 min (96 k-points, bands at 34 k-points) on 16 vCPUs (Intel Xeon), summing to 14 min.", "r²SCAN+rVV10+SOC single point with band energies, 2 runs (24 atoms, 32 k-points): 24 min (bands at 12 k-points) and 82 min (with a search for the band edges over many further k-points) on 16 vCPUs (Intel Xeon).", "Together these used 127 vCPU-hours."]}}